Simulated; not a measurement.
{"formula": "ZnGa2O4", "space_group": "Fd-3m", "property": "the optical frequencies, with the atoms that move in each", "method": {"name": "lattice dynamics at Γ, starting from the crystal as relaxed in MS2", "program": "VASP 6.6.1", "run_in": "MS2", "as_run": ["VASP calculated the vibrations at Γ from displacements in MS2, for the relaxed crystal."], "in_general": "The harmonic frequencies at the zone centre of the primitive cell are calculated in the ground state's own method and magnetic order, for a metal or an insulator. They leave out the longitudinal shift, anharmonicity and the rest of the zone, so they can't show that a crystal is stable. Against 15 or more crystals' measurements, r²SCAN's and HSE06's highest frequency was typically 2 or 3% off, more if soft. Our DFT code gives the force constants, or VASP the forces on displaced atoms, from which our own scripts take them. The scripts impose the crystal's symmetry and the acoustic sum rule, and find the modes."}, "notes": ["VASP calculated the vibrations at Γ from displacements in MS2, for the relaxed crystal."], "values": {"lowest_optical_vibration_at_Γ_in_cm⁻¹": 129, "highest_vibration_at_Γ_without_the_longitudinal_shift_in_cm⁻¹": 697}, "structure": {"origin_choice": 2, "cell": {"a": 8.339}, "sites": [["Zn", "8a", 0.125, 0.125, 0.125], ["Ga", "16d", 0.5, 0.5, 0.5], ["O", "32e", 0.2614, 0.2614, 0.2614]], "relaxed_in": "MS2", "starting_structure": "a calculated one from the Materials Project"}, "notes_on_the_results": {"notes": ["Optical vibrations at Γ in cm⁻¹, each with the element that has the largest share of its kinetic energy: 129 (×3, 93% Ga), 168 (×3, 54% Zn), 179 (×3, 95% Zn), 211 (×2, 99% Ga), 325 (×3, 70% Ga), 326 (×3, 100% O), 359 (×2, 100% O), 389 (×3, 67% O), 396 (99% Ga), 415 (×3, 93% O), 457 (×3, 95% O), 539 (×2, 99% O), 550 (×3, 90% O), 592 (×3, 99% O), 683 (99% O), 697 (100% O). In a polar crystal these are the transverse frequencies.", "Each element's frequency in cm⁻¹, if one of its atoms moved in every primitive cell, all in step, with the other atoms held, as a root mean square over sites and directions: Zn 205, Ga 260 and O 474. The root mean square of all the frequencies at Γ, with the three acoustic ones as zero, is 392 cm⁻¹."]}, "run_times": {"this_calculation": ["VASP, MS2 forces in one displaced cell for Γ phonons, 6 runs (14 atoms, 5×5×5 k-mesh): 2.4 to 4.2 min each on 16 vCPUs, summing to 19 min."]}}